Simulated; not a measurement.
{"material": "amorphous Ge₄₆Si₁₇Se₃₇", "family": "infrared chalcogenide glasses", "design": {"base": "Ge", "second": "Si", "second_percent": 17, "third": "Se", "third_percent": 37, "fourth": null, "fourth_percent": 0}, "nominal_atomic_percent": {"Ge": 46.0, "Se": 37.0, "Si": 17.0}, "method": "One cell of this glass, which learned potentials quenched from the melt and DFT then relaxed. One cell's values scatter about the glass's. The melts were cooled under a load, which was chosen to bring six trial glasses near their measured densities. So fast a quench leaves more disorder than a real glass has, and the composition may really crystallise or unmix. VASP then calculated the cells in r²SCAN+rVV10 at one k-point, without spin. A cell counts as relaxed if no force is over 0.15 eV/Å. A learned potential proposes how the ions follow a strain or a field, and directions in which it slides are pinned. That can leave one cell's modulus a fifth too high. The moduli are Voigt's averages, an upper bound. Neighbours are counted within 0.4 Å of the sum of their covalent radii but not across four-membered rings, and their means are over the atoms. The mean bond length averages each kind of bond's median. The formation energy is from the elements' crystals and molecules, whose runs had their own cutoff and k-meshes, with no correction. The electrons' responses are plain r²SCAN's. The spectrum is of independent electrons on a finer mesh, with the empty bands raised by HSE06's shift. Tauc's line is fitted where α is 100,000 to 400,000 per cm. The index is at 1550 nm, from that spectrum alone. The index leaves out the defects' absorption, below the Tauc gap or under 0.25 eV in r²SCAN. From that cut up to the foot of the range of Tauc's fit, or to 0.2 eV above the cut if that is higher, ε₂ is capped by a curve of Tauc's form, (1 − cut/E)², which is scaled to meet the spectrum there, so that ε₂ falls to zero with no step. That shape is a choice. The cut, and the share of ε₂ that the cap keeps, are the whole glass's. A nearly gapless cell's index can be a fifth from the others'.", "check_against_measurements": {"summary": "Against measurements on chalcogenide films and glasses, this method's mean error, and its root-mean-square error in a change, were: density 3% low and 4% (32 cases, and 1 with no value); Young's modulus 14% low and 20% (32 cases); index 7% high and 11% (18 cases); dielectric constant κ 4% high and 24% (8 cases, and 2 with no value); Tauc gap 22% low and 29% (27 cases). Over amorphous materials of all sorts, they were 1% high and 2% for 50 bond lengths, and 1% high and 13% for 53 coordination numbers. Between like materials the Tauc gap did no better than predicting no change. There were too few cases to judge dielectric constant κ. No formation energy or thermal conductivity was compared. The check didn't have the cap on the spectrum, so the errors with that are untested.", "properties": {"density": {"bar": "met", "least_change_taken_as_resolved": "10%"}, "Young's modulus": {"bar": "missed, with an error in a change of 20%, against a bar of 13% and 44% for predicting no change", "least_change_taken_as_resolved": "22%"}, "refractive index": {"bar": "missed, with an error in a change of 11%, against a bar of 3.5% and 22% for predicting no change", "least_change_taken_as_resolved": "13%"}, "mean bond length": {"bar": "missed, with an error in a change of 2.7% among films, against a bar of 2% and 22% for predicting no change", "least_change_taken_as_resolved": "4%"}, "mean coordination number": {"bar": "missed, with an error in a change of 13% (15% among films), against a bar of 10% and 69% for predicting no change", "least_change_taken_as_resolved": "17%"}}, "failed": {"Tauc gap, between like materials": "an error in a change of 29%, against a bar of 9% and 24% for predicting no change"}}, "atoms_in_the_cell": {"Ge": 46, "Se": 37, "Si": 17}, "density_g_per_cm3": 4.463, "youngs_modulus_gpa": null, "mean_coordination": 3.26, "mean_bond_length_angstrom": 2.435, "formation_energy_ev_per_atom": -0.063, "static_dielectric_constant": null, "refractive_index": 3.501, "tauc_gap_ev": 0.997, "bulk_modulus_gpa": null, "shear_modulus_gpa": null, "electronic_dielectric_constant": null, "hse06_gap_between_levels_at_gamma_ev": 0.674, "failures": [], "structure_from_the_learned_potential": {"cubic_cell_side_angstrom": 13.701, "positions_angstrom": {"Ge": [[3.841, 3.775, 6.162], [11.285, 4.967, 10.874], [4.998, 12.041, 11.619], [7.551, 6.707, 10.639], [1.163, 4.049, 11.89], [3.813, 8.196, 7.996], [12.818, 0.556, 4.418], [3.656, 13.114, 13.34], [8.864, 3.893, 0.492], [4.481, 1.855, 10.535], [10.221, 1.722, 0.508], [10.102, 7.622, 13.643], [9.001, 3.067, 8.392], [13.659, 3.67, 7.13], [3.962, 8.552, 12.876], [11.946, 5.377, 6.719], [4.14, 9.933, 10.77], [10.672, 1.15, 3.083], [12.857, 2.251, 8.956], [9.068, 4.973, 11.955], [0.961, 12.484, 4.502], [2.356, 2.791, 0.019], [3.141, 13.579, 5.108], [10.406, 5.08, 8.605], [10.479, 13.237, 10.672], [7.013, 4.027, 4.185], [4.46, 1.687, 13.026], [7.716, 7.327, 0.803], [6.737, 2.476, 0.225], [10.658, 1.207, 8.696], [6.072, 10.777, 5.241], [7.278, 4.223, 6.921], [8.178, 3.007, 10.731], [2.723, 1.524, 8.755], [6.062, 7.085, 12.646], [0.268, 2.74, 4.845], [1.62, 8.219, 0.127], [4.899, 5.086, 2.011], [6.12, 0.03, 10.274], [8.121, 5.431, 2.343], [13.159, 4.691, 3.435], [12.721, 3.034, 11.27], [3.697, 11.736, 1.682], [1.426, 11.218, 2.437], [0.821, 5.807, 13.668], [10.145, 9.791, 1.325]], "Se": [[13.154, 7.427, 6.38], [3.797, 9.971, 6.068], [4.89, 12.753, 3.589], [2.295, 7.517, 3.96], [11.85, 9.893, 8.863], [10.97, 10.429, 5.195], [12.576, 4.896, 1.104], [8.271, 10.769, 2.357], [1.753, 13.382, 11.903], [8.876, 13.519, 4.125], [2.694, 2.255, 4.514], [8.194, 0.331, 13.651], [8.869, 11.861, 7.587], [0.629, 0.381, 8.964], [5.926, 8.566, 4.11], [5.621, 2.658, 2.449], [6.027, 5.44, 9.102], [0.507, 11.151, 6.455], [2.373, 5.048, 9.972], [5.741, 9.092, 9.235], [5.145, 4.829, 12.615], [8.795, 8.202, 7.12], [9.917, 2.901, 4.656], [12.784, 8.325, 2.768], [4.842, 5.397, 4.605], [9.806, 6.576, 3.652], [2.389, 4.635, 1.619], [5.864, 12.886, 7.968], [9.627, 9.375, 11.906], [2.129, 9.861, 9.306], [5.61, 2.418, 6.922], [6.635, 10.876, 12.865], [12.584, 7.002, 11.05], [0.849, 1.358, 1.329], [0.102, 9.836, 12.818], [11.453, 11.77, 1.616], [11.702, 0.033, 6.617]], "Si": [[10.897, 8.374, 10.302], [10.18, 9.994, 7.303], [0.008, 0.004, 13.36], [2.164, 3.794, 8.021], [10.036, 12.443, 5.729], [5.129, 10.038, 0.7], [13.54, 11.559, 0.643], [5.905, 3.753, 10.649], [1.279, 8.857, 2.43], [8.365, 0.673, 11.264], [3.68, 13.373, 7.512], [11.769, 1.033, 12.33], [11.045, 4.861, 4.514], [9.335, 7.144, 9.069], [6.747, 9.081, 2.077], [0.106, 6.892, 4.253], [2.535, 11.291, 7.49]]}}, "structure_relaxed_by_dft": {"cubic_cell_side_angstrom": 13.587, "positions_angstrom": {"Ge": [[3.819, 3.753, 5.948], [11.249, 4.869, 10.891], [4.925, 11.837, 11.393], [7.475, 6.63, 10.549], [1.469, 3.991, 11.67], [3.495, 7.812, 7.734], [12.63, 0.416, 4.395], [3.633, 12.916, 13.152], [8.79, 3.816, 0.483], [4.382, 1.84, 10.489], [10.049, 1.645, 0.618], [10.06, 7.413, 13.541], [8.96, 2.969, 8.371], [13.545, 3.663, 7.107], [3.878, 8.46, 12.756], [11.84, 5.392, 6.746], [4.016, 9.728, 10.573], [10.583, 1.384, 3.18], [12.769, 2.292, 9.015], [8.983, 4.935, 11.88], [1.03, 12.43, 4.469], [2.192, 2.728, 0.122], [3.234, 13.444, 5.01], [10.325, 5.011, 8.637], [10.457, 13.077, 10.704], [6.938, 3.891, 4.149], [4.342, 1.66, 12.985], [7.655, 7.23, 0.767], [6.611, 2.448, 0.218], [10.626, 1.158, 8.743], [6.057, 10.857, 5.164], [7.358, 4.202, 6.897], [8.104, 2.925, 10.709], [2.76, 1.763, 8.624], [5.976, 7.02, 12.508], [0.181, 2.601, 4.872], [1.564, 8.011, 0.158], [4.84, 5.114, 2.018], [6.059, 0.02, 10.132], [8.022, 5.347, 2.331], [12.968, 4.581, 3.519], [12.778, 3.01, 11.385], [3.715, 11.627, 1.647], [1.473, 11.095, 2.448], [0.78, 5.572, 13.546], [10.125, 9.647, 1.266]], "Se": [[13.085, 7.41, 6.383], [3.742, 10.176, 5.757], [5.021, 12.784, 3.364], [2.284, 7.424, 3.995], [11.786, 9.841, 8.817], [10.879, 10.4, 5.143], [12.397, 4.688, 1.183], [8.225, 10.694, 2.217], [1.678, 13.281, 11.783], [8.81, 13.465, 4.085], [2.608, 2.249, 4.38], [8.012, 0.278, 0.014], [8.753, 11.737, 7.573], [0.737, 0.491, 8.716], [5.944, 8.561, 4.115], [5.442, 2.665, 2.394], [6.013, 5.36, 8.962], [0.514, 11.044, 6.384], [2.46, 5.802, 9.2], [5.501, 8.766, 9.028], [4.989, 4.801, 12.403], [8.788, 8.079, 7.037], [9.726, 2.976, 4.924], [12.669, 8.227, 2.747], [4.858, 5.448, 4.604], [9.658, 6.597, 3.665], [2.334, 4.576, 1.728], [5.857, 12.838, 7.819], [9.573, 9.286, 11.898], [2.044, 9.656, 9.092], [5.602, 2.427, 6.762], [6.593, 10.753, 12.713], [12.523, 6.925, 11.004], [0.941, 1.139, 1.524], [0.045, 9.66, 12.737], [11.336, 11.685, 1.482], [11.602, 0.038, 6.703]], "Si": [[10.854, 8.324, 10.258], [10.115, 9.92, 7.246], [0.006, 13.572, 13.339], [2.226, 4.086, 7.761], [9.933, 12.411, 5.729], [5.093, 9.922, 0.668], [13.467, 11.41, 0.652], [5.843, 3.7, 10.532], [1.292, 8.743, 2.428], [8.283, 0.576, 11.245], [3.675, 13.383, 7.455], [11.655, 1.051, 12.356], [10.861, 4.9, 4.603], [9.268, 7.111, 9.034], [6.713, 8.999, 2.055], [0.085, 6.802, 4.252], [2.558, 11.247, 7.383]]}}, "notes_on_the_results": {"why_null": "Values of youngs_modulus_gpa, bulk_modulus_gpa, shear_modulus_gpa, electronic_dielectric_constant and static_dielectric_constant that aren't known to be sound are left out."}, "run_times": ["melt and quench on a learned NEP in LAMMPS, and an anneal on PET-MAD-S 1.6, 6 runs (100 atoms): 765 to 999 s each on 4 vCPUs (AMD EPYC, Intel Xeon).", "r²SCAN+rVV10 relaxation in VASP, 6 runs (100 atoms): 310 to 668 s each on 16 vCPUs (AMD EPYC, Intel Xeon).", "r²SCAN response to a field in VASP, 4 runs (100 atoms): 1,581 to 2,687 s each on 16 vCPUs (AMD EPYC, Intel Xeon).", "r²SCAN+rVV10 force constants in VASP, 4 runs (100 atoms): 354 to 676 s each on 16 vCPUs (AMD EPYC, Intel Xeon).", "r²SCAN+rVV10 elastic constants in VASP, 6 runs (100 atoms): 639 to 879 s each on 16 vCPUs (AMD EPYC, Intel Xeon).", "HSE06 levels in VASP, 4 runs (100 atoms): 99 to 181 s each on 16 vCPUs (AMD EPYC).", "r²SCAN optical spectrum in VASP, 4 runs (100 atoms): 384 to 448 s each on 16 vCPUs (AMD EPYC)."]}